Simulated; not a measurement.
{"formula": "SrAgIn2Sn", "space_group": "I4mm", "property": "relaxed structure and formation energy", "method": {"name": "r²SCAN", "program": "dft", "known_error": "On alloys and other crystals with few anions or none in our tests, it missed measured formation enthalpies by 0.05 eV per atom and volumes by 1.5% on average. Its competing phases and elements may have used any of our builds. Put on one zero, their energies agreed within 0.13 meV per atom in nine of ten, but about one magnetic run in fifty ended in another state."}, "notes": ["A learned potential took the relaxation's first steps, and DFT finished it. No distortion of lower symmetry was looked for, except any that an order of spins or orbitals brings, so the crystal may be unstable against one.", "The values with spin–orbit coupling rest on a further run, with no atom moved. All the others leave it out.", "The hull is built from a list of measured and predicted phases of these elements, in the same method. Most of those were relaxed by a learned potential and then loosely by DFT, which in a few left the potential's cell as it was.", "In our tests the cohesive energies of 22 transition metals missed by 0.4 eV per atom on average, and a compound carries its elements' errors in proportion.", "The states at the Fermi level are averaged over about 0.1 eV.", "The formation energy is relative to fcc Sr (ferromagnetic in r²SCAN, unlike the real metal; the moments lower that metal by about 8 meV per Sr atom), fcc Ag, tetragonal In and grey Sn.", "Our list of phases has no other structure of this formula, so none was compared.", "r²SCAN puts grey tin, the reference for Sn, about 0.1 eV per atom too far below white tin, the metal (against the real difference in Mehl et al., arXiv:2010.07168). So a metal's formation energy can be about 0.1 eV too high for each Sn atom, as our fit to measured intermetallics also finds, with a wide scatter. That changes its energy above the hull only where elemental Sn is a competing phase."], "structure": {"cell": {"a": 4.655, "c": 12.485}, "sites": [["Sr", "2a", 0, 0, 0], ["Ag", "2a", 0, 0, 0.3892], ["In", "4b", 0, 0.5, 0.2616], ["Sn", "2a", 0, 0, 0.6068]], "relaxed_in": "r²SCAN", "before_relaxation": {"source": "a guess, made by putting other elements into another crystal's structure, and relaxing or resizing it with learned potentials", "space_group": "I4mm", "cell": {"a": 4.685, "c": 12.335}, "sites": [["Sr", "2a", 0, 0, 0], ["Ag", "2a", 0, 0, 0.389], ["In", "4b", 0, 0.5, 0.2612], ["Sn", "2a", 0, 0, 0.6087]]}}, "values": {"formation_energy_eV_per_atom": -0.435, "energy_above_hull_meV_per_atom": 0, "cohesive_energy_eV_per_atom": 2.98, "band_gap_eV": 0.0, "states_at_fermi_level_per_eV_per_atom": 0.18, "unenhanced_sommerfeld_coefficient_mJ_per_K2_per_mol_of_atoms": 0.42, "density_g_per_cm3": 6.68, "volume_Å3_per_atom": 27.06, "magnetic_order": "none", "formation_energy_with_spin_orbit_eV_per_atom": -0.438, "band_gap_with_spin_orbit_eV": 0.0, "states_at_fermi_level_with_spin_orbit_per_eV_per_atom": 0.18, "dimensions_of_bonding": 3, "is_polar": true, "nearest_neighbours_Å": {"Ag–Sn": 2.72, "Ag–In": 2.82, "Sr–Sn": 3.55}, "neighbours": {"Sr": "4 Sn at 3.55 Å, 4 Ag at 3.57 Å and 8 In (4 at 3.78 and 4 at 4.01 Å)", "Ag": "1 Sn at 2.72 Å, 4 In at 2.82 Å and 4 Sr at 3.57 Å", "In": "2 Ag at 2.82 Å, 2 Sn at 3.03 Å, 4 In at 3.29 Å and 4 Sr (2 at 3.78 and 2 at 4.01 Å) [distorted cuboctahedron]", "Sn": "1 Ag at 2.72 Å, 4 In at 3.03 Å and 4 Sr at 3.55 Å"}, "lowest_mixture_of_other_formulas": [{"formula": "SrInSn", "space_group": "P6_3/mmc", "share_of_atoms": 0.48, "formation_energy_eV_per_atom": -0.633, "structure_is_by_analogy": true}, {"formula": "SrAg6In6", "space_group": "Immm", "share_of_atoms": 0.425, "formation_energy_eV_per_atom": -0.208, "structure_is_from": "Alexandria"}, {"formula": "Sr2AgIn12", "space_group": "P4/nbm", "share_of_atoms": 0.054, "formation_energy_eV_per_atom": -0.295, "structure_is_from": "Alexandria"}, {"formula": "Sn", "share_of_atoms": 0.04}], "energy_above_that_mixture_meV_per_atom": -27}, "notes_on_the_results": {"notes": ["The relaxed crystal is itself among the listed phases, one built by analogy with a form of BaAgIn₂Sn.", "No moments survive from a start with parallel spins."]}, "run_times": {"relaxation_and_ground_state": ["The learned potential PET-MAD, first guess at the structure, which DFT may not use (5 atoms): 8 s on 4 vCPUs (Intel Xeon).", "r²SCAN single point, 4 runs (5 atoms): from 9 s (243 k-points, light settings) to 21 s (800 k-points) on 4 vCPUs (Intel Xeon), summing to 59 s.", "r²SCAN relaxation (5 atoms, 256 k-points, 5 steps): 31 s on 4 vCPUs (Intel Xeon).", "r²SCAN single point with band energies (5 atoms, 400 k-points, bands at 153 k-points): 31 s on 4 vCPUs (Intel Xeon).", "r²SCAN single point with density of states (5 atoms, 147 k-points, 1,176-point k-mesh for the density of states): 22 s on 4 vCPUs (Intel Xeon).", "r²SCAN+SOC single point with density of states (5 atoms, 147 k-points, 1,176-point k-mesh for the density of states): 25 s on 16 vCPUs (Intel Xeon).", "Together these used 17 vCPU-minutes."]}}